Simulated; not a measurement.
{"formula": "Au2GaAl", "space_group": "R3m", "property": "electric field gradients and quadrupole couplings", "method": {"name": "r²SCAN", "program": "dft", "known_error": "These runs use's own PAW data, which differ from the ground state's."}, "notes": ["The gradients are for atoms at rest. Vzz is the tensor's principal value of largest size. A coupling is the size of eQVzz/h, for the isotope's tabulated quadrupole moment Q (Stone, IAEA, INDC(NDS)-0833, 2021). A site's number counts its element's sites in the structure's order.", "Spin–orbit coupling is left out, which can move the gradients at and beside Au. In our tests it moved some heavy elements' by next to nothing, and Bi's in Bi₂Se₃ by over half."], "caution": "Some of these results are doubtful; see the notes after them.", "values": {"sites": {"Au1": {"Vzz_1e21_V_per_m2": -13.4, "asymmetry": 0.0, "Vzz_axis": "along c", "isotope": "197Au", "quadrupole_coupling_size_MHz": 177, "highest_NQR_line_MHz": 88.7}, "Au2": {"Vzz_1e21_V_per_m2": -11.9, "asymmetry": 0.0, "Vzz_axis": "along c", "isotope": "197Au", "quadrupole_coupling_size_MHz": 158, "highest_NQR_line_MHz": 78.9}, "Ga": {"Vzz_1e21_V_per_m2": -3.24, "asymmetry": 0.0, "isotope": "69Ga", "quadrupole_coupling_size_MHz": 13.4, "highest_NQR_line_MHz": 6.69}, "Al": {"Vzz_1e21_V_per_m2": -1.44, "asymmetry": 0.0, "isotope": "27Al", "quadrupole_coupling_size_MHz": 5.11, "highest_NQR_line_MHz": 1.53}}}, "structure": {"cell": {"a": 3.433, "c": 21.285}, "sites": [["Au", "3a", 0, 0, 0], ["Au", "3a", 0, 0, 0.1694], ["Ga", "3a", 0, 0, 0.4182], ["Al", "3a", 0, 0, 0.5849]], "relaxed_in": "r²SCAN", "starting_structure": "a calculated one from the Alexandria database"}, "ground_state": {"method": "r²SCAN", "program": "dft", "energy_above_hull_meV_per_atom": 121, "magnetic_order": "none"}, "notes_on_the_results": {"notes": ["By Löwdin's projections in the DFT code, Au1's d orbitals hold 9.59 electrons, and dxy + dx²−y² − (dxz + dyz)/2 − dz² is +0.05, with z along the axis of Vzz; Au2's d orbitals hold 9.60 electrons, and dxy + dx²−y² − (dxz + dyz)/2 − dz² is +0.07, with z along the axis of Vzz. These counts move charge from anions to cations, so they compare only between sites with like neighbours, and to about 0.03 electron. A positive imbalance makes Vzz more positive, but uneven p orbitals, which aren't counted, often outweigh it.", "The gradient at Au1 and Au2 is less sure than the known error says. Those of linear gold(I) were 11 to 38% too small, and those of square-planar gold(III) up to 1.9 mm/s off, most of all where the measured one is near zero.", "At Ga and Al, a coarser mesh of k-points may change the gradient by up to a quarter, or by 0.04 × 10²¹ V/m² where it is small."]}, "run_times": {"this_property": ["r²SCAN single point with electric field gradients (4 atoms, 17,150 k-points): 3.3 min on 4 vCPUs (Intel Xeon).", "r²SCAN single point with electric field gradients on a coarser k-mesh as a check (4 atoms, 5,776 k-points): 42 s on 4 vCPUs (Intel Xeon).", "r²SCAN single point (4 atoms, 3,200 k-points): 55 s on 4 vCPUs (Intel Xeon).", "Together these used 20 vCPU-minutes."]}}